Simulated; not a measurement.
{"series": "Core levels of the products of the adsorption of HBr on the bare (100) faces of group IV", "what_changes": "the crystal", "about": "These values are gathered from the members' own records, and the series may have further members that aren't given here. A pair of members is compared in the methods that have both. The methods disagree on it if two put it in opposite orders, each by more than any stated margin, and it's otherwise too close to tell if one is within that margin. Signs are counted likewise. A percentage is null where the mean size is within the margin. Agreement between methods doesn't show that they're right.", "quantities": [{"quantity": "Br 3d5/2 binding energy from the clean face's vacuum level, in eV", "methods_and_checks": ["Plane-wave PAW DFT in VASP 6.6.1, as the difference of total energies with and without a core hole, corrected on a surface for the hole's periodic images. Each functional takes the same structure, which r²SCAN+rVV10 in our DFT code relaxed, mostly from a learned potential's proposal. Each element's binding energies are tied to one measured line, so the functionals' agreement on their size shows little, and it's their changes between members that test them. The runs have a frozen core, and on our test molecules r²SCAN's 2p shifts of Al, Si, P and S were on average 6 to 7% larger than all-electron PySCF's, by up to 0.6 eV, and some metals' were off by as large a share or more. A small shift whose initial- and final-state parts nearly cancel can be off by a larger one. A member with unlike atoms of an element gives the sort that its note names. Unless the quantity names an element, that atom can be of another element from one member to the next, as the one that binds comes first. Outside metals each face has its own zero, its vacuum level, so a change of binding energy between faces includes that of their potentials, and spectra wouldn't show it as it stands. Members can differ in their site and coverage, and their own records have the known errors."], "members": [{"member": "bare Si(100), with buckled dimers (p(2×2))", "note": "3d5/2 of Br, bonded to Si of the surface; its sort is unchecked against measurements", "r²SCAN": 74.17, "HSE06": 74.13, "PBEsol": 74.14}, {"member": "bare Si₀.₅Ge₀.₅(100), with buckled dimers (p(2×2))", "note": "3d5/2 of Br, bonded to Si of the surface; its sort is unchecked against measurements", "r²SCAN": 74.05, "HSE06": 73.99, "PBEsol": 74.01}, {"member": "bare Ge(100), with buckled dimers (p(2×2))", "note": "3d5/2 of Br, bonded to Ge of the surface; its sort is unchecked against measurements", "r²SCAN": 73.42, "HSE06": 73.38, "PBEsol": 73.42}], "agreement": {"margin": 0.1, "all methods": {"on_each_member's_sign": {"agree": 3, "disagree": 0}, "on_each_pair's_order": {"agree": 3, "disagree": 0}}, "HSE06 against r²SCAN": {"on_each_member's_sign": {"agree": 3, "disagree": 0}, "on_each_pair's_order": {"agree": 3, "disagree": 0}, "mean_difference": -0.0467, "mean_absolute_difference_as_percent_of_the_mean_size": 0.1, "mean_absolute_difference_in_changes_between_members_as_percent_of_their_mean_size": 2.7}, "PBEsol against r²SCAN": {"on_each_member's_sign": {"agree": 3, "disagree": 0}, "on_each_pair's_order": {"agree": 3, "disagree": 0}, "mean_difference": -0.0233, "mean_absolute_difference_as_percent_of_the_mean_size": 0.0, "mean_absolute_difference_in_changes_between_members_as_percent_of_their_mean_size": 5.3}}}, {"quantity": "shift from free HBr's Br bonded to H, in eV", "methods_and_checks": ["Plane-wave PAW DFT in VASP 6.6.1, as the difference of total energies with and without a core hole, corrected on a surface for the hole's periodic images. Each functional takes the same structure, which r²SCAN+rVV10 in our DFT code relaxed, mostly from a learned potential's proposal. Each element's binding energies are tied to one measured line, so the functionals' agreement on their size shows little, and it's their changes between members that test them. The runs have a frozen core, and on our test molecules r²SCAN's 2p shifts of Al, Si, P and S were on average 6 to 7% larger than all-electron PySCF's, by up to 0.6 eV, and some metals' were off by as large a share or more. A small shift whose initial- and final-state parts nearly cancel can be off by a larger one. A member with unlike atoms of an element gives the sort that its note names. Unless the quantity names an element, that atom can be of another element from one member to the next, as the one that binds comes first. Outside metals each face has its own zero, its vacuum level, so a change of binding energy between faces includes that of their potentials, and spectra wouldn't show it as it stands. Members can differ in their site and coverage, and their own records have the known errors."], "members": [{"member": "bare Si(100), with buckled dimers (p(2×2))", "note": "3d5/2 of Br, bonded to Si of the surface; counted from free HBr's Br bonded to H; its sort is unchecked against measurements", "r²SCAN": -3.19, "HSE06": -3.23, "PBEsol": -3.22}, {"member": "bare Si₀.₅Ge₀.₅(100), with buckled dimers (p(2×2))", "note": "3d5/2 of Br, bonded to Si of the surface; counted from free HBr's Br bonded to H; its sort is unchecked against measurements", "r²SCAN": -3.31, "HSE06": -3.37, "PBEsol": -3.35}, {"member": "bare Ge(100), with buckled dimers (p(2×2))", "note": "3d5/2 of Br, bonded to Ge of the surface; counted from free HBr's Br bonded to H; its sort is unchecked against measurements", "r²SCAN": -3.94, "HSE06": -3.98, "PBEsol": -3.94}], "agreement": {"margin": 0.1, "all methods": {"on_each_member's_sign": {"agree": 3, "disagree": 0}, "on_each_pair's_order": {"agree": 3, "disagree": 0}}, "HSE06 against r²SCAN": {"on_each_member's_sign": {"agree": 3, "disagree": 0}, "on_each_pair's_order": {"agree": 3, "disagree": 0}, "mean_difference": -0.0467, "mean_absolute_difference_as_percent_of_the_mean_size": 1.3, "mean_absolute_difference_in_changes_between_members_as_percent_of_their_mean_size": 2.7}, "PBEsol against r²SCAN": {"on_each_member's_sign": {"agree": 3, "disagree": 0}, "on_each_pair's_order": {"agree": 3, "disagree": 0}, "mean_difference": -0.0233, "mean_absolute_difference_as_percent_of_the_mean_size": 0.7, "mean_absolute_difference_in_changes_between_members_as_percent_of_their_mean_size": 5.3}}}, {"quantity": "shift from the substrate's own line, of a surface atom that the species has changed, in eV", "methods_and_checks": ["Plane-wave PAW DFT in VASP 6.6.1, as the difference of total energies with and without a core hole, corrected on a surface for the hole's periodic images. Each functional takes the same structure, which r²SCAN+rVV10 in our DFT code relaxed, mostly from a learned potential's proposal. Each element's binding energies are tied to one measured line, so the functionals' agreement on their size shows little, and it's their changes between members that test them. The runs have a frozen core, and on our test molecules r²SCAN's 2p shifts of Al, Si, P and S were on average 6 to 7% larger than all-electron PySCF's, by up to 0.6 eV, and some metals' were off by as large a share or more. A small shift whose initial- and final-state parts nearly cancel can be off by a larger one. A member with unlike atoms of an element gives the sort that its note names. Unless the quantity names an element, that atom can be of another element from one member to the next, as the one that binds comes first. Outside metals each face has its own zero, its vacuum level, so a change of binding energy between faces includes that of their potentials, and spectra wouldn't show it as it stands. Members can differ in their site and coverage, and their own records have the known errors."], "members": [{"member": "bare Si(100), with buckled dimers (p(2×2))", "note": "2p3/2 of surface Si bonded to 3 Si, and to Br of the species; its sort is unchecked against measurements", "r²SCAN": 0.72, "HSE06": 0.74, "PBEsol": 0.67}, {"member": "bare Si₀.₅Ge₀.₅(100), with buckled dimers (p(2×2))", "note": "2p3/2 of surface Si bonded to 3 Ge, and to Br of the species; its sort is unchecked against measurements", "r²SCAN": 0.7, "HSE06": 0.72, "PBEsol": 0.65}, {"member": "bare Ge(100), with buckled dimers (p(2×2))", "note": "3d5/2 of surface Ge bonded to 3 Ge, and to Br of the species; its sort is unchecked against measurements", "r²SCAN": 0.37, "HSE06": 0.4, "PBEsol": 0.34}], "agreement": {"margin": 0.1, "all methods": {"on_each_member's_sign": {"agree": 3, "disagree": 0}, "on_each_pair's_order": {"agree": 2, "disagree": 0, "too_close_to_tell": 1}}, "HSE06 against r²SCAN": {"on_each_member's_sign": {"agree": 3, "disagree": 0}, "on_each_pair's_order": {"agree": 2, "disagree": 0, "too_close_to_tell": 1}, "mean_difference": 0.0233, "mean_absolute_difference_as_percent_of_the_mean_size": 3.9, "mean_absolute_difference_in_changes_between_members_as_percent_of_their_mean_size": 2.9}, "PBEsol against r²SCAN": {"on_each_member's_sign": {"agree": 3, "disagree": 0}, "on_each_pair's_order": {"agree": 2, "disagree": 0, "too_close_to_tell": 1}, "mean_difference": -0.0433, "mean_absolute_difference_as_percent_of_the_mean_size": 7.3, "mean_absolute_difference_in_changes_between_members_as_percent_of_their_mean_size": 5.7}}}]}